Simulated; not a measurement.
{"formula": "PtCuAg2", "space_group": "P4mm", "property": "plasma frequency and Fermi velocity", "method": {"name": "r²SCAN", "program": "The DFT code and BoltzTraP2 26.3.1", "known_error": "In our tests on 28 metals, its plasma frequencies missed the measured ones by 13% in the median and were mostly too high, most of all in the magnets Fe and FeSn, at 1.7 and 2.6 times the measured."}, "notes": ["BoltzTraP2 interpolated the bands from 288 irreducible k-points. The sums over the Fermi surface are at 300 K, without spin–orbit coupling. The plasma frequency is Drude's, unscreened. All electrons are taken to have one mean free path λ, which isn't calculated. Correlations that make electrons heavier are left out."], "structure": {"cell": {"a": 2.843, "c": 7.551}, "sites": [["Pt", "1a", 0, 0, 0], ["Cu", "1b", 0.5, 0.5, 0.2158], ["Ag", "1a", 0, 0, 0.4524], ["Ag", "1b", 0.5, 0.5, 0.7306]], "relaxed_in": "r²SCAN", "starting_structure": "a calculated one from the Alexandria database"}, "values": {"plasma_frequency_eV": 6.94, "rms_fermi_velocity_1e5_m_per_s": 9.4, "resistivity_times_mean_free_path_1e-16_ohm_m2": 9.83, "lowest_plasma_frequency_eV": 6.49, "highest_plasma_frequency_eV": 7.15, "resistivity_times_mean_free_path_along_best_axis_1e-16_ohm_m2": 8.87, "resistivity_times_mean_free_path_along_worst_axis_1e-16_ohm_m2": 12.5}, "ground_state": {"method": "r²SCAN", "program": "dft", "energy_above_hull_meV_per_atom": 55, "magnetic_order": "none"}, "notes_on_the_results": {"notes": ["The plasma frequency is 7.15 eV in the ab plane and 6.49 along c, with a root mean square of 6.94. On their own k-mesh, these sums have 0.32 states per eV and atom at the Fermi level.", "The resistivity times λ is 8.87 × 10⁻¹⁶ Ω m² in the ab plane and 12.5 along c, with a harmonic mean of 9.83."]}, "run_times": {"this_property": ["r²SCAN single point with band energies, 3 runs (4 atoms, 726 k-points): from 14 s (bands at 126 k-points) to 22 s (bands at 320 k-points) on 4 vCPUs (AMD EPYC), summing to 56 s.", "BoltzTraP2, band interpolation and Boltzmann transport, 2 runs (4 atoms, 4 bands): 14 s (126 irreducible k-points) and 14 s (288 irreducible k-points) on 4 vCPUs (AMD EPYC).", "Together these used 5.6 vCPU-minutes."]}}